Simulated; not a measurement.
{"formula": "ZrF4", "space_group": "P-1", "property": "lattice thermal conductivity", "of": {"temperature_K": 300}, "method": {"name": "the phonons' Boltzmann equation with three-phonon, four-phonon and isotope scattering, and wave-like tunnelling between branches, on forces from r²SCAN", "program": "The DFT code, phono3py 4.13 and FourPhonon 1.3, with our own scripts for the force constants", "known_error": "In our test of r²SCAN near 300 K on 7 crystals with such strongly damped phonons, it was typically a factor of 1.4 from the measured value, and mostly too low."}, "notes": ["The conductivity is a mean over directions, for the perfect lattice as it is at 0 K, whether or not that survives to this temperature.", "The force constants were fitted to the forces in 142 randomly displaced supercells, with Born charges found by perturbation theory with r²SCAN.", "The strongest bonds set the cubic forces' share, which says little of a loosely held atom.", "The carriers' medians are weighted by the heat that each mode carries, and that of the free path needn't be the product of the other two. These medians follow whichever modes still carry the heat, so more scattering can raise them.", "Branches are counted from the lowest at each wavevector.", "The phonons' mesh has 891 wavevectors, and a listed mode's share of the heat is that of all its equivalent wavevectors together. The modes nearest Γ also stand for the longer waves that the mesh misses, so their shares, and those of the lowest frequencies, depend on the mesh.", "Tunnelling between branches is in the conductivity, and is left out of the shares of the heat and of the medians.", "An element's sites are numbered in the order in which the structure lists them.", "Wavevectors q are in the reciprocal axes of the conventional cell.", "The remaining notes are on the crystal's structure and ground state.", "The gap of a halide in r²SCAN is typically 25 to 35% too narrow, by our tests."], "caution": "Some of these results are doubtful; see the notes after them.", "values": {"conductivity_W_per_m_K": 2.9, "conductivity_by_axis_W_per_m_K": {"a": 3.3, "b": 3.4, "c": 2.6}, "principal_conductivities_W_per_m_K": [2.1, 3.1, 3.6], "isotopically_pure_conductivity_W_per_m_K": 2.9, "conductivity_in_100_nm_grains_W_per_m_K": 2.5, "conductivity_by_axis_within_one_100_nm_grain_W_per_m_K": {"a": 2.8, "b": 3.0, "c": 2.3}, "frequency_below_which_heat_is_carried_in_100_nm_grains_cm-1": {"50%": 75, "90%": 274}, "percent_of_heat_by_the_lowest_three_branches_in_100_nm_grains": 66, "lattice_thermal_diffusivity_mm2_per_s": 1.1, "isochoric_heat_capacity_MJ_per_m3_K": 2.74, "heat_carriers": {"median_free_path_nm": 7.6, "median_speed_km_per_s": 2.9, "median_lifetime_ps": 2.1, "percent_of_heat_capacity_that_carries_half_the_heat": 1.5}, "frequency_below_which_heat_is_carried_cm-1": {"50%": 65, "90%": 256}, "percent_of_heat_by_frequency_cm-1": {"0 to 50": 38, "50 to 100": 30, "100 to 150": 10, "150 to 200": 6, "200 to 250": 5, "250 to 300": 4, "300 to 350": 1, "350 to 400": 2, "over 400": 4}, "percent_of_heat_by_branch": {"1": 23, "2": 30, "3": 18, "4": 6, "5": 1, "6": 2, "7 to 30": 20}, "modes_that_carry_the_most_heat": [{"branch": 3, "at": "q = (1/11, 0, 1/9)", "equivalent_wavevectors": 2, "frequency_cm-1": 36, "speed_km_per_s": 6.1, "lifetime_ps": 15, "percent_of_heat": 3.3}, {"branch": 3, "at": "q = (1/11, 0, 0)", "equivalent_wavevectors": 2, "frequency_cm-1": 41, "speed_km_per_s": 6.1, "lifetime_ps": 16, "percent_of_heat": 3.1}, {"branch": 2, "at": "q = (1/11, 0, 1/9)", "equivalent_wavevectors": 2, "frequency_cm-1": 33, "speed_km_per_s": 4.8, "lifetime_ps": 15, "percent_of_heat": 2.0}, {"branch": 2, "at": "q = (0, 0, 1/9)", "equivalent_wavevectors": 2, "frequency_cm-1": 20, "speed_km_per_s": 2.7, "lifetime_ps": 42, "percent_of_heat": 1.9}, {"branch": 3, "at": "q = (0, 1/9, 1/9)", "equivalent_wavevectors": 2, "frequency_cm-1": 45, "speed_km_per_s": 6.1, "lifetime_ps": 6.4, "percent_of_heat": 1.4}, {"branch": 2, "at": "q = (0, 1/9, 1/9)", "equivalent_wavevectors": 2, "frequency_cm-1": 35, "speed_km_per_s": 4.9, "lifetime_ps": 8.1, "percent_of_heat": 1.2}, {"branch": 2, "at": "q = (0, 1/9, 0)", "equivalent_wavevectors": 2, "frequency_cm-1": 30, "speed_km_per_s": 5.2, "lifetime_ps": 7.0, "percent_of_heat": 1.2}, {"branch": 1, "at": "q = (1/11, 1/9, 1/9)", "equivalent_wavevectors": 2, "frequency_cm-1": 20, "speed_km_per_s": 2.4, "lifetime_ps": 33, "percent_of_heat": 1.1}], "heat_capacity_weighted_anharmonic_linewidth_percent_of_frequency": 5.2, "cubic_forces_at_classical_thermal_displacements_percent_of_harmonic": 15, "four_phonon_percent_of_heat_carrying_phonons_scattering": 12, "tunnelling_percent_of_conductivity": 20}, "structure": {"cell": {"a": 4.914, "b": 5.411, "c": 5.541, "alpha": 63.64, "beta": 70.2, "gamma": 83.46}, "sites": [["Zr", "2i", 0.2415, 0.2388, 0.0737], ["F", "1a", 0, 0, 0], ["F", "1b", 0, 0, 0.5], ["F", "2i", 0.0266, 0.4922, 0.7813], ["F", "2i", 0.4323, 0.8235, 0.235], ["F", "2i", 0.469, 0.672, 0.7853]], "relaxed_in": "r²SCAN", "starting_structure": "a calculated one from the Alexandria database"}, "ground_state": {"method": "r²SCAN", "program": "dft", "energy_above_hull_meV_per_atom": 45, "magnetic_order": "none"}, "notes_on_the_results": {"notes": ["The direction of the lowest principal value lies 9° from the normal to a and b.", "The conductivity would be 13% higher without four-phonon scattering, and 1% lower in the relaxation-time approximation.", "Our own correction for the longest sound waves, which phono3py's mesh samples poorly, gives 9% of the conductivity.", "The grains' walls are taken to scatter every phonon. The conductivity in grains includes 0.57 W/(m K) of tunnelling, which was calculated again with the walls' scattering added to the modes' widths. The values by axis within one grain include tunnelling.", "Tunnelling isn't calculated again for the mean values without four-phonon scattering and with one isotope of each element, but is held at 0.57 W/(m K).", "By the fitted force constants, the lowest optical mode at Γ is 68 cm⁻¹, with 99% of its kinetic energy on F (46% on F1 and 35% on F2); and the lowest mode of the waves that double the cell, at q = (1/2, 1/2, 0), is 25 cm⁻¹, with 71% of its kinetic energy on F (30% on F1 and 30% on F2) and 29% on Zr. Under 40 cm⁻¹ the fit can be off by tens of cm⁻¹, and can hide a weak instability. A mode can be low because its atoms are heavy, so these shares needn't show which atom is held most loosely.", "At 300 K its phonons are strongly damped. Heat then also shifts their frequencies, which is left out, and can change the value by a third or more.", "In its harmonic spectrum, by frozen waves, a mode at Γ or on the zone's boundary is too soft, beside the calculation's noise, to be sure of its frequency or that it's real.", "The remaining notes are on the crystal's structure and ground state.", "The crystal lies 45 meV per atom above another structure of this formula, a measured one (COD 2019609) in space group P2_1/c."]}, "run_times": {"this_property": ["Drawing of randomly displaced supercells: 1 s on 4 vCPUs (AMD EPYC).", "r²SCAN single point, 116 runs: from 9 s (40 atoms, 6 k-points) to 34 s (40 atoms, 12 k-points) on 4 vCPUs (Intel Xeon), summing to 39 min.", "r²SCAN single point, 30 runs (50 atoms): from 7 s to 15 s (both of those: 12 k-points) on 16 vCPUs (Intel Xeon), summing to 5.2 min.", "r²SCAN DFPT permittivity and Born charges with their ground state (10 atoms, 80 k-points, further k-points of its own for the field's response): 9 s on 16 vCPUs (Intel Xeon).", "phono3py and FourPhonon, phonon Boltzmann transport with three-phonon scattering and randomly sampled four-phonon processes, after a fit of force constants to given forces (10 atoms, 891 three-phonon q-points): 6.3 min on 16 vCPUs (Intel Xeon).", "Together these used 5.7 vCPU-hours."]}}